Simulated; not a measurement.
{"formula": "(VO)2P2O7", "space_group": "Pbcn", "property": "electronic permittivity and Born charges", "method": {"name": "HSE06 perturbation theory, with the ions held, on the structure from r²SCAN+U (U = 1 eV on V), in its magnetic order", "program": "dft", "known_error": "In our tests of HSE06 on 15 magnetic insulators, beside four in which it gave no value or didn't finish, the electronic permittivity was typically 6% from the measured one, and no crystal's mean error was much over 10%, except in two compounds of Eu, whose values were 20 and 51% too high."}, "notes": ["The indices and the reflectance, at normal incidence, hold well below the gap and above the vibrations, and the polarisability is by Clausius and Mossotti's relation. A single permittivity is a mean over directions, and the single index and the reflectance follow from the mean electronic permittivity. The principal indices are listed lowest first, and the birefringence is their spread.", "Tensors have x along a and y in the plane of a and b, and a Born tensor is that of the atom at its site's listed position, with a row for each direction of the field. An element's sites are numbered in the structure's order.", "The structure's stability wasn't tested in HSE06.", "The remaining notes are on the crystal's structure and ground state.", "The measured crystal that matches it was made under high pressure, and may be only metastable at normal pressure.", "r²SCAN+U can choose the wrong magnetic order, or give one to a crystal that really has none.", "A U can give moments to a compound with one d electron that really has none, as it does the metal SrVO₃, and VO₂, whose ions really pair."], "structure": {"cell": {"a": 8.396, "b": 9.525, "c": 7.448}, "sites": [["V", "8d", 0.1905, 0.0036, 0.0352], ["P", "8d", -0.0023, 0.2993, 0.543], ["O", "4c", 0, 0.6625, 0.25], ["O", "8d", 0.0001, 0.1368, 0.5282], ["O", "8d", 0.1554, 0.3524, 0.0358], ["O", "8d", 0.1446, 0.3641, 0.4626], ["O", "8d", 0.1808, 0.0316, 0.2489]], "relaxed_in": "r²SCAN+U (U = 1 eV on V)", "starting_structure": "a measured one from the Crystallography Open Database"}, "values": {"electronic_permittivity": 3.38, "refractive_index": 1.84, "principal_refractive_indices": [1.779, 1.832, 1.906], "birefringence": 0.128, "reflectance_below_the_gap": 0.087, "electronic_polarisability_Å3_per_formula_unit": 15.7, "electronic_permittivity_tensor": [[3.36, 0, 0], [0, 3.16, 0], [0, 0, 3.63]], "born_charges_e": [{"site": "V", "mean": 4.39, "tensor": [[4.36, -0.12, -0.42], [-0.01, 3.63, -0.19], [-0.39, 0.62, 5.19]]}, {"site": "P", "mean": 4.2, "tensor": [[4.23, 0.07, -0.01], [-0.11, 4.51, -0.58], [0.17, 0.34, 3.87]]}, {"site": "O1", "mean": -1.93, "tensor": [[-1.0, 0, 0], [0, -1.14, 0], [0.01, 0, -3.64]]}, {"site": "O2", "mean": -2.04, "tensor": [[-2.03, 0.08, -0.13], [0.07, -3.05, -0.17], [-0.13, -0.34, -1.04]]}, {"site": "O3", "mean": -1.88, "tensor": [[-2.62, -1.0, -0.46], [-1.2, -1.93, -0.31], [-0.63, -0.37, -1.11]]}, {"site": "O4", "mean": -1.82, "tensor": [[-2.58, -1.0, 0.18], [-1.06, -1.79, 0.12], [0.06, 0, -1.09]]}, {"site": "O5", "mean": -1.88, "tensor": [[-0.87, 0.04, 0.3], [0, -0.79, -0.12], [0.16, -0.17, -3.99]]}]}, "ground_state": {"method": "r²SCAN+U", "program": "dft", "energy_above_hull_meV_per_atom": 7, "magnetic_order": "antiferromagnetic"}, "run_times": {"this_property": ["HSE06 single point (52 atoms, 8 k-points, spin-polarised): 12 min on 16 vCPUs (AMD EPYC).", "HSE06 DFPT permittivity and Born charges with their ground state (52 atoms, 8 k-points, further k-points of its own for the field's response, spin-polarised): 12 min on 32 vCPUs (AMD EPYC).", "Together these used 9.9 vCPU-hours."]}}